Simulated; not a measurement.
{"formula": "SrFe(PO4)F2", "space_group": "P2_1/c", "property": "electric field gradients and quadrupole couplings", "method": {"name": "r²SCAN+U (U = 2.5 eV on Fe)", "program": "dft", "known_error": "In our tests on 74 crystals, none a known magnet or with a U, 83 quadrupole couplings lay typically 10% from the measured ones, but small ones can be far off, and in four salts with nearly degenerate d orbitals Fe's Mössbauer splittings were mostly 1.6 to 3 times too large."}, "notes": ["The gradients are for atoms at rest. Vzz is the tensor's principal value of largest size. A coupling is the size of eQVzz/h, for the isotope's tabulated quadrupole moment Q (Stone, IAEA, INDC(NDS)-0833, 2021). A site's number counts its element's sites in the structure's order.", "The gradients are those of the magnetic state, whose order, uneven filling of the orbitals or slight distortion can give a site a gradient or an asymmetry that the structure's symmetry forbids. Where it makes a site's atoms differ, the largest is given. An NQR line leaves out the hyperfine field of that order, which would split it.", "The remaining notes are on the crystal's structure and ground state.", "In our tests on oxides, the gap in r²SCAN with a U missed measured ones by 0.5 eV on average, and was about as often too wide as too narrow.", "r²SCAN+U can choose the wrong magnetic order, or give one to a crystal that really has none."], "caution": "Some of these results are doubtful; see the notes after them.", "values": {"sites": {"Sr": {"Vzz_1e21_V_per_m2": 4.42, "asymmetry": 0.59, "isotope": "87Sr", "quadrupole_coupling_size_MHz": 32.6, "highest_NQR_line_MHz": 5.28}, "Fe1": {"Vzz_1e21_V_per_m2": -7.97, "asymmetry": 0.79}, "Fe2": {"Vzz_1e21_V_per_m2": -4.35, "asymmetry": 0.64}, "P": {"Vzz_1e21_V_per_m2": -2.59, "asymmetry": 0.54}, "O1": {"Vzz_1e21_V_per_m2": 9.27, "asymmetry": 0.18, "Vzz_axis": "towards a neighbouring P", "isotope": "17O", "quadrupole_coupling_size_MHz": 5.74, "highest_NQR_line_MHz": 1.71}, "O2": {"Vzz_1e21_V_per_m2": 7.38, "asymmetry": 0.14, "Vzz_axis": "towards a neighbouring P", "isotope": "17O", "quadrupole_coupling_size_MHz": 4.57, "highest_NQR_line_MHz": 1.37}, "O3": {"Vzz_1e21_V_per_m2": 8.53, "asymmetry": 0.41, "Vzz_axis": "towards a neighbouring P", "isotope": "17O", "quadrupole_coupling_size_MHz": 5.28, "highest_NQR_line_MHz": 1.54}, "O4": {"Vzz_1e21_V_per_m2": 8.39, "asymmetry": 0.55, "Vzz_axis": "at 12° to its shortest bond (to P)", "isotope": "17O", "quadrupole_coupling_size_MHz": 5.19, "highest_NQR_line_MHz": 1.48}, "F1": {"Vzz_1e21_V_per_m2": 7.83, "asymmetry": 0.98}, "F2": {"Vzz_1e21_V_per_m2": 6.77, "asymmetry": 0.36}}}, "structure": {"cell": {"a": 5.212, "b": 12.235, "c": 7.761, "beta": 117.8}, "sites": [["Sr", "4e", 0.1458, 0.2056, 0.6877], ["Fe", "2a", 0, 0, 0], ["Fe", "2d", 0.5, 0, 0.5], ["P", "4e", 0.3691, 0.6153, 0.3044], ["O", "4e", 0.2213, 0.6026, 0.4345], ["O", "4e", 0.2638, 0.7195, 0.1869], ["O", "4e", 0.2964, 0.1224, 0.0566], ["O", "4e", 0.3146, 0.5144, 0.1715], ["F", "4e", 0.1621, 0.5585, 0.7714], ["F", "4e", 0.3304, 0.1454, 0.4473]], "relaxed_in": "r²SCAN+U (U = 2.5 eV on Fe)", "starting_structure": "a measured one from the Crystallography Open Database"}, "ground_state": {"method": "r²SCAN+U", "program": "dft", "energy_above_hull_meV_per_atom": 0, "magnetic_order": "antiferromagnetic"}, "notes_on_the_results": {"notes": ["By Löwdin's projections, O1's p orbital along the axis of Vzz holds 1.57 electrons, and the two across it 1.78 each on average; O3's p orbital along the axis of Vzz holds 1.57 electrons, and the two across it 1.78 each on average; O4's p orbital along the axis of Vzz holds 1.57 electrons, and the two across it 1.78 each on average. These counts move charge from anions to cations, so they compare only between sites with like neighbours, and to about 0.03 electron. In our tests such counts followed large changes of a gradient, but not always those of about 10%.", "Where the asymmetry is near 1, Vzz's sign and axis say little."]}, "run_times": {"this_property": ["r²SCAN+U single point with electric field gradients (72 atoms, 54 k-points, spin-polarised): 3.4 min on 16 vCPUs (AMD EPYC).", "r²SCAN+U single point (72 atoms, 54 k-points, spin-polarised): 4.5 min on 16 vCPUs (AMD EPYC).", "Together these used 2.1 vCPU-hours."]}}